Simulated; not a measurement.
{"material": "Zn0.67Mg0.33O with Ga on 12.5% of the cation sites and compensating vacancies on 6.25% of the cation sites, stress-free", "wanted": "its permittivity, stiffness and piezoelectric constants", "series": ["Zn0.67Mg0.33O with 6 X on cation sites and 3 cation vacancies, in a cell of 48 formula units, stress-free: the element X changes", "Zn0.67Mg0.33O with 2n Ga on cation sites and n cation vacancies, in a cell of 48 formula units, stress-free: the number n changes"], "method": "Plane-wave PAW DFT in our DFT code, at 0 K, in a neutral periodic cell of 48 formula units, Zn23Mg16Ga6O48, with a smooth cutoff centred at 570 eV (510 in HSE06). Structures were searched with the learned potential PET-MAD, and relaxed on the forces of r²SCAN+rVV10. The cations are in one fixed quasi-random arrangement. Vacancies and guest anions are on the lowest sites that a search of the stress-free phase found. The cell's a and c are relaxed, and it keeps its hexagonal shape. Values in r²SCAN, PBEsol, LDA and HSE06 are each relaxed again in that functional, on its own lattice. Gaps are between the last filled and the first empty level on four k-points that include Γ, after a search for lower electronic states. Optical permittivities and Born charges are by perturbation theory, on k-points that our DFT code refines. The ions' harmonic response, the stiffness and the Berry phases are by finite differences on a shifted 2×2×2 k-mesh, and in HSE06 on those four points.", "definitions": "Permittivities are relative and at fixed strain, stiffnesses are at fixed field, and piezoelectric constants are the proper ones. All are those of one domain, with no part from moving walls, hopping defects or a change of phase. Axis 3 is c, from a cation to the anion that it bonds along c, and the tensors are averaged about it. d33f = e33/C33 and e31f = e31 − e33·C13/C33 are a clamped film's, kt² = e33²/(e33² + ε₀·ε33·C33), and the sound speed is the longitudinal one at open circuit. The effective polar frequency is that at which one vibration with all the Born charges' strength would give the ions' part of the permittivity. The shifts are means along axis 3, for a field or a strain along it, and linearity is tested only there. Coordinations are Hoppe's effective ones.", "known_errors": ["Mean errors of r²SCAN+rVV10 against measurements at room temperature, with marks that were set beforehand: undoped wurtzites' stiffness, 5% on 15 values (mark 10%); undoped wurtzites' piezoelectric constants, 17% on 6 values (mark 20%); undoped wurtzites' static permittivity, 8% on 5 values (mark 15%); d33 in wurtzite alloys other than AlScN, 57% on 4 values (mark 30%), which misses; their gain in d33, 37% on 6 changes with doping (mark 50%); wurtzites' optical permittivity, 12% on 11 values (mark 10%) and 37% on 5 changes with doping (mark 50%), which misses.", "For ZnO and its alloys alone, the sizes were off by these amounts: static permittivity +12 to +18% (2 values); constants e +9 to +43% (3 values); constants d +71 to +122% (2 values); stiffness −19 to +14% (5 values); optical permittivity +13 to +20% (7 values).", "Most alloys' measured values are films' or resonators', and laboratories differ by up to about half, so that error may not all be the method's. Strained films, GaN's piezoelectric constants and hosts other than AlN, GaN and ZnO weren't checked against measurements.", "Against denser k-meshes, in three alloys, the semilocal permittivities, stiffnesses and e33 moved by 0.2% at most, and the shears' e by under 2%.", "In 8 polar cells VASP, along our DFT code's patterns of shifts, differed on average by 12.6% in the ions' part of ε33, 1.2% in e33 and 0.3% in C33.", "In 12 nitride alloys, the standard deviation between two or three quasi-random arrangements was 0 to 8% in e33, 1 to 12% in d33f and 0 to 5% in ε33."], "phases": {"wurtzite": {"static_permittivity_33": {"r²SCAN+rVV10": 9.97, "r²SCAN": 9.84, "PBEsol": 10.72, "LDA": 10.29, "HSE06": 9.4}, "static_permittivity_11": {"r²SCAN+rVV10": 7.17, "r²SCAN": 7.23, "PBEsol": 7.83, "LDA": 7.47, "HSE06": 6.98}, "optical_permittivity_33": {"r²SCAN+rVV10": 3.56, "r²SCAN": 3.53, "PBEsol": 3.97, "LDA": 3.89, "HSE06": 3.26}, "optical_permittivity_11": {"r²SCAN+rVV10": 3.5, "r²SCAN": 3.47, "PBEsol": 3.89, "LDA": 3.82, "HSE06": 3.21}, "e33_C_per_m2": {"r²SCAN+rVV10": 1.82, "r²SCAN": 1.66, "PBEsol": 1.68, "LDA": 1.81, "HSE06": 1.52}, "e31_C_per_m2": {"r²SCAN+rVV10": -0.67, "r²SCAN": -0.63, "PBEsol": -0.65, "LDA": -0.69, "HSE06": -0.57}, "e15_C_per_m2": {"r²SCAN+rVV10": -0.42, "r²SCAN": -0.4, "PBEsol": -0.4, "LDA": -0.43, "HSE06": -0.37}, "d33_pm_per_V": {"r²SCAN+rVV10": 30.8, "r²SCAN": 24.3, "PBEsol": 26.8, "LDA": 29.7, "HSE06": 19.4}, "d31_pm_per_V": {"r²SCAN+rVV10": -12.2, "r²SCAN": -9.8, "PBEsol": -11.0, "LDA": -12.0, "HSE06": -7.8}, "d15_pm_per_V": {"r²SCAN+rVV10": -10.0, "r²SCAN": -9.5, "PBEsol": -10.4, "LDA": -10.6, "HSE06": -8.3}, "d33f_pm_per_V": {"r²SCAN+rVV10": 13.45, "r²SCAN": 11.61, "PBEsol": 12.4, "LDA": 12.83, "HSE06": 10.18}, "e31f_C_per_m2": {"r²SCAN+rVV10": -1.96, "r²SCAN": -1.7, "PBEsol": -1.76, "LDA": -1.96, "HSE06": -1.47}, "thickness_coupling_kt2_percent": {"r²SCAN+rVV10": 21.7, "r²SCAN": 18.1, "PBEsol": 18.0, "LDA": 20.3, "HSE06": 15.7}, "C33_GPa": {"r²SCAN+rVV10": 135, "r²SCAN": 143, "PBEsol": 135, "LDA": 141, "HSE06": 150}, "C11_GPa": {"r²SCAN+rVV10": 188, "r²SCAN": 187, "PBEsol": 177, "LDA": 190, "HSE06": 190}, "C12_GPa": {"r²SCAN+rVV10": 109, "r²SCAN": 105, "PBEsol": 100, "LDA": 111, "HSE06": 101}, "C13_GPa": {"r²SCAN+rVV10": 96, "r²SCAN": 92, "PBEsol": 89, "LDA": 99, "HSE06": 88}, "C44_GPa": {"r²SCAN+rVV10": 41, "r²SCAN": 42, "PBEsol": 39, "LDA": 40, "HSE06": 45}, "sound_speed_along_c_km_per_s": {"r²SCAN+rVV10": 6.13, "r²SCAN": 6.2, "PBEsol": 6.03, "LDA": 6.12, "HSE06": 6.27}, "gap_eV": {"r²SCAN+rVV10": 1.85, "r²SCAN": 1.86, "PBEsol": 1.25, "LDA": 1.39, "HSE06": 2.97}, "lattice_constants_A": {"r²SCAN+rVV10": [3.248, 5.074], "r²SCAN": [3.254, 5.103], "PBEsol": [3.255, 5.107], "LDA": [3.217, 5.04], "HSE06": [3.261, 5.12]}, "what_explains_them_in_r²SCAN+rVV10": {"c_over_a": 1.562, "mean_u": 0.3981, "least_and_most_buckling_of_a_column_A": [-0.08, 0.63], "volume_per_cation_site_A3": 23.18, "density_g_per_cm3": 4.595, "by_element": {"Zn": {"coordination": 3.9, "bond_A": 1.967, "bader_charge_e": 1.28, "born_charge_11_33_e": [2.0, 2.03], "shift_against_O_pm_per_MV_per_cm": 0.43, "shift_against_O_pm_per_percent_of_strain": 1.57}, "Mg": {"coordination": 4.0, "bond_A": 1.96, "bader_charge_e": 1.74, "born_charge_11_33_e": [1.9, 1.99], "shift_against_O_pm_per_MV_per_cm": 0.43, "shift_against_O_pm_per_percent_of_strain": 1.88}, "Ga": {"coordination": 4.0, "bond_A": 1.86, "bader_charge_e": 1.92, "born_charge_11_33_e": [2.7, 2.79], "shift_against_O_pm_per_MV_per_cm": 0.43, "shift_against_O_pm_per_percent_of_strain": 1.02}, "O": {"coordination": 3.7, "bond_A": 1.945, "bader_charge_e": -1.43, "born_charge_11_33_e": [-1.93, -1.99]}}, "largest_shear_stress_that_the_held_shape_leaves_GPa": 0.4, "vacancies'_and_guest_anions'_sites": [{"what": "cation vacancy", "bonded_sites": ["O", "O", "O", "O"], "nearest_dopant_A": 3.2, "nearest_vacancy_A": 4.5}, {"what": "cation vacancy", "bonded_sites": ["O", "O", "O", "O"], "nearest_dopant_A": 3.2, "nearest_vacancy_A": 3.2}, {"what": "cation vacancy", "bonded_sites": ["O", "O", "O", "O"], "nearest_dopant_A": 3.2, "nearest_vacancy_A": 3.2}], "effective_polar_frequency_11_33_per_cm": [437, 341], "ions'_part_of_the_permittivity_33": {"linear": 6.41, "between fields of ±1 MV/cm": 6.42}, "with_the_ions_clamped": {"e33_C_per_m2": -0.36, "C33_GPa": 282}, "ions'_part_of_e33_C_per_m2": {"linear": 2.18, "between strains of ±0.5%": 2.18}}}}, "changes": {"from": "ZnO with Mg on 33.3% of the cation sites, stress-free", "the wurtzite phase's static permittivity along c": {"r²SCAN+rVV10": 1.75, "r²SCAN": 1.52, "PBEsol": 1.7, "LDA": 1.8, "HSE06": 1.34, "methods_agree_on_the_sign": "yes"}, "the wurtzite phase's e33, in C/m²": {"r²SCAN+rVV10": 0.37, "r²SCAN": 0.27, "PBEsol": 0.3, "LDA": 0.36, "HSE06": 0.21, "methods_agree_on_the_sign": "yes"}, "the wurtzite phase's d33 with its plane clamped, in pm/V": {"r²SCAN+rVV10": 6.1, "r²SCAN": 4.57, "PBEsol": 5.14, "LDA": 5.81, "HSE06": 3.53, "methods_agree_on_the_sign": "yes"}, "the wurtzite phase's thickness coupling kt², in %": {"r²SCAN+rVV10": 8.9, "r²SCAN": 6.4, "PBEsol": 6.8, "LDA": 8.4, "HSE06": 4.8, "methods_agree_on_the_sign": "yes"}, "the wurtzite phase's C33, in GPa": {"r²SCAN+rVV10": -62, "r²SCAN": -54, "PBEsol": -55, "LDA": -65, "HSE06": -48, "methods_agree_on_the_sign": "yes"}}, "r²SCAN+rVV10_structure_of_the_wurtzite_phase": {"cell_A": [[9.744, 0.0, 0.0], [0.0, 11.252, 0.0], [0.0, 0.0, 10.147]], "fractional_positions": {"Zn": "0.9989 0.9995 0.9939; 0.1674 0.2457 0.9986; 0.0005 0.1657 0.2292; 0.0075 0.0016 0.5077; 0.1661 0.9182 0.2550; 0.0004 0.6643 0.7522; 0.1669 0.9154 0.7554; 0.3337 0.1701 0.2553; 0.4990 0.4149 0.2685; 0.5067 0.2507 0.5068; 0.3350 0.4978 0.0057; 0.4971 0.7514 0.0036; 0.5008 0.9173 0.2553; 0.4990 0.7463 0.5046; 0.5007 0.9166 0.7542; 0.8304 0.2527 0.0028; 0.6651 0.1659 0.2490; 0.6636 0.9966 0.5083; 0.8383 0.2357 0.4904; 0.6803 0.1754 0.7525; 0.8321 0.9172 0.2535; 0.6680 0.6640 0.7473; 0.8387 0.9251 0.7532", "Mg": "0.1626 0.4179 0.2585; 0.9956 0.4971 0.9935; 0.1633 0.7490 0.0018; 0.1652 0.7496 0.5062; 0.3323 0.0021 0.0033; 0.5000 0.2525 0.9982; 0.3329 0.9983 0.5040; 0.3323 0.1654 0.7499; 0.5101 0.4172 0.7364; 0.3331 0.6658 0.2539; 0.3312 0.4968 0.5032; 0.3335 0.6646 0.7571; 0.6684 0.0009 0.9981; 0.8288 0.4210 0.2735; 0.8333 0.7479 0.0004; 0.6625 0.6666 0.2563", "Ga": "0.1645 0.2528 0.5011; 0.1609 0.4149 0.7462; 0.9967 0.6664 0.2559; 0.8334 0.4270 0.6431; 0.6648 0.4979 0.0032; 0.8314 0.7537 0.5030", "O": "0.9987 0.9926 0.1962; 0.1710 0.2554 0.1955; 0.0166 0.1643 0.4370; 0.1759 0.4051 0.4459; 0.0048 0.9878 0.6935; 0.1815 0.2637 0.6838; 0.9968 0.1673 0.9856; 0.1677 0.4162 0.9340; 0.9980 0.5099 0.1978; 0.1574 0.7423 0.1989; 0.9913 0.6893 0.4360; 0.1713 0.9133 0.4464; 0.9973 0.4934 0.7166; 0.1684 0.7442 0.6987; 0.9983 0.6657 0.9476; 0.1691 0.9141 0.9510; 0.3332 0.0011 0.1977; 0.4990 0.2518 0.1922; 0.3249 0.1663 0.4534; 0.4929 0.4122 0.4559; 0.3341 0.9984 0.6970; 0.5008 0.2476 0.7025; 0.3352 0.1673 0.9428; 0.5066 0.4225 0.9411; 0.3304 0.4998 0.1981; 0.4976 0.7495 0.1979; 0.3298 0.6643 0.4476; 0.4976 0.9154 0.4491; 0.3249 0.4967 0.7012; 0.4998 0.7470 0.7011; 0.3308 0.6654 0.9502; 0.4994 0.9168 0.9492; 0.6672 0.9968 0.1924; 0.8302 0.2560 0.2087; 0.6636 0.1579 0.4429; 0.8423 0.4093 0.4620; 0.6673 0.0019 0.7021; 0.8266 0.2658 0.6818; 0.6653 0.1671 0.9481; 0.8230 0.4210 0.9710; 0.6614 0.5023 0.1912; 0.8378 0.7428 0.1955; 0.6742 0.6891 0.4431; 0.8347 0.9144 0.4499; 0.6818 0.5000 0.7139; 0.8350 0.7495 0.6876; 0.6654 0.6594 0.9525; 0.8308 0.9114 0.9466"}}, "run_times": ["one phase's search with PET-MAD, and its r²SCAN+rVV10 relaxations in our DFT code, 2 runs (93 atoms): 649 to 1,304 s each on 8 vCPUs (Intel Xeon).", "r²SCAN+rVV10 relaxations and responses to fields and strains, for 1 phase, in our DFT code (93 atoms): 4,354 s on 16 vCPUs (Intel Xeon).", "the phases relaxed again in r²SCAN, in our DFT code, with steps from PET-MAD (93 atoms): 68 s on 8 vCPUs (Intel Xeon).", "r²SCAN relaxations and responses to fields and strains, for 1 phase, in our DFT code (93 atoms): 4,788 s on 16 vCPUs (Intel Xeon).", "the phases relaxed again in PBEsol, in our DFT code, with steps from PET-MAD (93 atoms): 39 s on 8 vCPUs (Intel Xeon).", "PBEsol relaxations and responses to fields and strains, for 1 phase, in our DFT code (93 atoms): 2,587 s on 16 vCPUs (AMD EPYC).", "the phases relaxed again in LDA, in our DFT code, with steps from PET-MAD (93 atoms): 41 s on 8 vCPUs (AMD EPYC).", "LDA relaxations and responses to fields and strains, for 1 phase, in our DFT code (93 atoms): 63 s on one H100.", "HSE06 relaxations and responses to fields and strains, for 1 phase, in our DFT code (93 atoms): 8,633 s on 16 vCPUs (Intel Xeon)."]}